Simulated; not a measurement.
{"formula": "Ca3Ga2Ge4O14", "space_group": "C2", "property": "refractive index and optical absorption", "method": {"name": "r²SCAN by independent particles, moved to HSE06's gap, without excitons, local fields, phonons or spin–orbit coupling", "program": "dft", "known_error": "In our tests on 54 crystals with direct gaps over 1.2 eV, it missed the refractive index measured below the gap by 3% on average, while Abbe numbers were about a quarter too high, and absorption near the edge was often only half the measured."}, "notes": ["The remaining notes are on the crystal's structure and ground state.", "The gap in r²SCAN is typically 20 to 30% too narrow, by our tests."], "structure": {"cell": {"a": 13.868, "b": 8.166, "c": 4.97, "beta": 91.39}, "sites": [["Ca", "2a", 0, 0, 0], ["Ca", "4c", 0.2137, 0.3821, 0.9998], ["Ga", "4c", 0.1141, 0.7143, 0.4829], ["Ge", "2a", 0, 0.5912, 0], ["Ge", "2b", 0, 0.345, 0.5], ["Ge", "4c", 0.1688, 0.0919, 0.4663], ["O", "4c", 0.0351, 0.7608, 0.7634], ["O", "4c", 0.0681, 0.4384, 0.7556], ["O", "4c", 0.0713, 0.2045, 0.3127], ["O", "4c", 0.1095, 0.5579, 0.2168], ["O", "4c", 0.1539, 0.9033, 0.2997], ["O", "4c", 0.1651, 0.089, 0.8101], ["O", "4c", 0.2308, 0.6812, 0.6817]], "relaxed_in": "r²SCAN", "starting_structure": "a calculated one from the Materials Project"}, "values": {"refractive_index_at_long_wavelengths": 1.78, "electronic_permittivity": 3.17, "refractive_index_at_589_nm": 1.8, "refractive_index_at_589_nm_by_polarisation": {"along b": 1.79, "along a": 1.79, "perpendicular to the ab plane": 1.83}, "birefringence_at_long_wavelengths": 0.044, "birefringence_at_589_nm": 0.045, "abbe_number": 50, "onset_of_direct_absorption_at_1_per_μm_eV": 5.34, "onset_above_band_gap_eV": 0.26, "onset_of_direct_absorption_at_10_per_μm_eV": 6.08, "direct_absorption_at_589_nm_per_μm": 0, "efficiency_of_an_ideal_solar_cell_0.5_μm_thick_by_direct_absorption_percent": 0.0}, "measured": ["Measured on Ca3Ga2Ge4O14 (P321): refractive index 1.7996 (at 589 nm, middle principal value).", "Measured on Ca3Ga2Ge4O14 (P321): refractive index 1.8239 (at 589 nm, greatest principal value)."], "ground_state": {"method": "r²SCAN", "program": "dft", "energy_above_hull_meV_per_atom": 31, "magnetic_order": "none"}, "notes_on_the_results": {"notes": ["Every transition is moved up by 1.11 eV, which makes the least direct gap 5.08 eV, as in HSE06. That is also its band gap.", "The transition across r²SCAN's least direct gap, at Γ, is weak: its Kane energy 2|p|²/m is 0.66 eV, as a mean over polarisations. The first transition at that point whose mean Kane energy is 1 eV or more lies 0.28 eV higher.", "Some polarisation reaches 1 per μm at 5.13 eV, and at 5.41 eV all of them do, a spread of 0.28 eV. The first polarisation lies at 17° from c and the last along b, 90° apart.", "Up to 12 eV, the mean ε₂, smoothed, has a peak of 4.1 at 11.0 eV.", "The onsets share the error of HSE06's gap. In our tests on crystals other than halides to which it gave 4 to 6 eV, HSE06 missed 14 measured band gaps by 0.4 eV on average, nearly always too narrow, and 28 edges of absorption by as much, either way."]}, "run_times": {"this_property": ["HSE06 single point with band energies (23 atoms, 36 k-points, bands at 3 k-points): 58 s on 16 vCPUs (AMD EPYC).", "r²SCAN single point with independent-particle optics, 2 runs (23 atoms, 60 k-points): 53 s (1 k-point for the optics, 53 empty bands) and 16 min (79 empty bands) on 4 vCPUs (AMD EPYC).", "Together these used 85 vCPU-minutes."]}}